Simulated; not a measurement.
{"formula": "BaPt2P2", "space_group": "I4/mmm", "property": "electric field gradients and quadrupole couplings", "method": {"name": "r²SCAN", "program": "dft", "known_error": "In our tests on 74 crystals, 83 quadrupole couplings of various elements lay typically 10% from the measured ones, and within 25% four times in five, though small ones can be far off."}, "notes": ["The gradients are for atoms at rest. Vzz is the tensor's principal value of largest size. A coupling is the size of eQVzz/h, for the isotope's tabulated quadrupole moment Q (Stone, IAEA, INDC(NDS)-0833, 2021).", "Spin–orbit coupling is left out, which can move the gradients at and beside Pt. In our tests it moved some heavy elements' by next to nothing, and Bi's in Bi₂Se₃ by over half."], "caution": "Some of these results are doubtful; see the notes after them.", "values": {"sites": {"Ba": {"Vzz_1e21_V_per_m2": -4.26, "asymmetry": 0.0, "Vzz_axis": "along c (towards a neighbouring Pt)", "isotope": "137Ba", "quadrupole_coupling_size_MHz": 24.3, "highest_NQR_line_MHz": 12.1}, "Pt": {"Vzz_1e21_V_per_m2": null}, "P": {"Vzz_1e21_V_per_m2": -4.29, "asymmetry": 0.0}}}, "structure": {"cell": {"a": 4.543, "c": 10.088}, "sites": [["Ba", "2a", 0, 0, 0], ["Pt", "4e", 0, 0, 0.3293], ["P", "4d", 0, 0.5, 0.25]], "relaxed_in": "r²SCAN", "starting_structure": "a calculated one from the Alexandria database"}, "ground_state": {"method": "r²SCAN", "program": "dft", "energy_above_hull_meV_per_atom": 124, "magnetic_order": "none"}, "notes_on_the_results": {"notes": ["In 10²¹ V/m², Vzz comes out as +23.7 (asymmetry 0.00) at Pt. That isn't given as a value, since it's what is left of large parts that cancel, on which our codes have disagreed.", "At P, a coarser mesh of k-points may change the gradient by up to a quarter, or by 0.04 × 10²¹ V/m² where it is small."]}, "run_times": {"this_property": ["r²SCAN single point with electric field gradients, 2 runs (5 atoms): 22 s (2,025 k-points) and 37 s (3,888 k-points) on 4 vCPUs (Intel Xeon)."]}}